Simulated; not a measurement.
{"formula": "DyCuAl", "space_group": "P-62m", "property": "orbital make-up of the electronic states", "method": {"name": "r²SCAN, with Löwdin's projections of the states", "program": "our DFT code", "known_error": "In our tests on 61 crystals, our DFT code and VASP agreed within 0.05 eV on a centre and 1 point on a share nine times in ten, but another choice of orbitals often changes a share by 10 to 60% of itself, and typically moves a centre by 0.1 eV, or by 0.3 for an early metal's d and 0.7 for a metal's p."}, "notes": ["Our DFT code projects the states on free atoms' orbitals, made orthogonal by Löwdin's method, and our own script averages over energy, so counts and shares are approximate.", "A shell's centre is the mean energy of the middle 80% of its filled states, over all its element's atoms, and its marks are the means around their 10% and 90% points. Its count includes its share of the bonds, so a formally empty shell has one too.", "Energies are from the Fermi level, and states are counted down to −12 eV, or −17 for Dy 5d and Al 3p. A shell may have gaps between its marks, so its centre is a mean and needn't be a level. Weight in a distant band can pull a mark far out, and the centre too.", "Densities of states are of both spins, and are converged to about 5%, except beside narrow peaks and in dips. Those at the Fermi level are averaged over about 0.1 eV, so beside a steep edge they take in its tail.", "The rest of the states lies in shells that aren't named, such as most elements' outer s, or in no orbital, as between the atoms. Most metals' empty p shells aren't projected on, so their neighbours' counts and shares take in part of that weight.", "The d shell of Dy is wide enough to take in part of the neighbours' states, so its weight in the filled states and at the Fermi level can be too high.", "The remaining notes are on the crystal's structure and ground state.", "Dy is calculated as trivalent, with its 4f electrons held in the core, so their moment and levels are left out. Its PAW file is pslibrary's, regenerated with an added f projector that was set by agreement with VASP."], "caution": "The crystal's structure or ground state is in some doubt; see the notes after the results.", "structure": {"cell": {"a": 7.006, "c": 3.978}, "sites": [["Dy", "3f", 0.4156, 0, 0], ["Cu", "1a", 0, 0, 0], ["Cu", "2d", "1/3", "2/3", 0.5], ["Al", "3g", 0.7664, 0, 0.5]], "relaxed_in": "r²SCAN", "starting_structure": "a calculated one from the Materials Project"}, "values": {"filled_shells": {"Dy 5d": {"electrons_per_atom": 2.3, "centre_eV": -2.18, "lower_mark_eV": -5.0, "upper_mark_eV": -0.3}, "Cu 3d": {"electrons_per_atom": 9.7, "centre_eV": -3.51, "lower_mark_eV": -4.0, "upper_mark_eV": -2.9}, "Al 3p": {"electrons_per_atom": 2.5, "centre_eV": -2.54, "lower_mark_eV": -5.9, "upper_mark_eV": -0.4}}, "states_at_the_fermi_level_per_eV_per_atom": 0.6, "mean_states_per_eV_per_atom_in_ranges_from_the_fermi_level": {"−1.5 to 0 eV": 0.57, "−0.3 to 0 eV": 0.56, "0 to 0.3 eV": 0.47, "0 to 1.5 eV": 0.45}, "shares_at_the_fermi_level_percent": {"Dy 5d": 50, "Al 3p": 29, "Cu 3d": 5, "the rest": 16}, "states_at_the_fermi_level_per_eV_per_atom_of_its_element": {"Dy 5d": 0.91, "Cu 3d": 0.095, "Al 3p": 0.53}}, "ground_state": {"method": "r²SCAN", "program": "our DFT code", "energy_above_hull_meV_per_atom": 0, "magnetic_order_without_4f_moments": "none"}, "notes_on_the_results": {"notes": ["Within 1.5 eV of the Fermi level the density of states, per eV and atom and averaged over about 0.1 eV, is highest (0.73) at the upper end of that range. Within 1.5 eV of the Fermi level it is lowest (0.29) at +0.90 eV.", "The remaining notes are on the crystal's structure and ground state.", "Learned potentials relaxed some other structures of this formula and put them higher, and DFT didn't calculate them, so one may still be lower."]}, "run_times": {"this_property": ["Our DFT code, r²SCAN single point with density of states (9 atoms, 324 k-points, 2,057-point k-mesh for the density of states): 19 s on 16 vCPUs (AMD EPYC)."]}}